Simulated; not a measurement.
{"formula": "LaCeTi2O6", "space_group": "Pmn2_1", "property": "relaxed structure and formation energy", "method": {"name": "r²SCAN+U (U = 1 eV on Ce and 1.4 eV on Ti)", "program": "dft", "known_error": "On oxides and halides of Ce and uranium in our tests, it missed measured formation enthalpies by 0.04 eV per atom on average."}, "notes": ["A learned potential took the relaxation's first steps, and DFT finished it. No distortion of lower symmetry was looked for, except any that an order of spins or orbitals brings, so the crystal may be unstable against one.", "The hull is built from a list of measured and predicted phases of these elements, in the same method. Most of those were relaxed by a learned potential and then loosely by DFT, which in a few left the potential's cell as it was.", "The energies of the metals with a U, and of O₂, F₂ and Cl₂, each have a shift that is fitted to measured formation enthalpies.", "A label such as O1 counts that element's sites, in the structure's order.", "The formation energy is relative to double hcp La, Ce's fitted energy, Ti's fitted energy and O₂'s fitted energy.", "Our list of phases has no other structure of this formula, so none was compared.", "The electrons with a U may settle in several states, and this is the lowest that a search found in this cell. The moment on Ce is the spin alone, without the orbital moment, which opposes the spin and is usually larger.", "In our tests on oxides, the gap in r²SCAN with a U missed measured ones by 0.5 eV on average, and was about as often too wide as too narrow.", "r²SCAN+U can choose the wrong magnetic order, or give one to a crystal that really has none."], "structure": {"cell": {"a": 7.87, "b": 5.699, "c": 5.596}, "sites": [["La", "2a", 0, 0.197, 0], ["Ce", "2a", 0, 0.6964, 0.4776], ["Ti", "4b", 0.2501, 0.7495, 0.9884], ["O", "2a", 0, 0.2641, 0.5763], ["O", "2a", 0, 0.7637, 0.8963], ["O", "4b", 0.2049, 0.949, 0.2831], ["O", "4b", 0.2067, 0.4515, 0.1962]], "relaxed_in": "r²SCAN+U (U = 1 eV on Ce and 1.4 eV on Ti)", "before_relaxation": {"source": "a guess, made by putting other elements into another crystal's structure, and relaxing or resizing it with learned potentials", "space_group": "Pmn2_1", "cell": {"a": 7.889, "b": 5.652, "c": 5.581}, "sites": [["La", "2a", 0, 0.2019, 0], ["Ce", "2a", 0, 0.6979, 0.4795], ["Ti", "4b", 0.2499, 0.7494, 0.9903], ["O", "2a", 0, 0.2649, 0.5709], ["O", "2a", 0, 0.7647, 0.9058], ["O", "4b", 0.2071, 0.9553, 0.2849], ["O", "4b", 0.2083, 0.4573, 0.198]]}}, "values": {"formation_energy_eV_per_atom": -3.569, "energy_above_hull_meV_per_atom": 1, "band_gap_eV": 0.79, "gap_is_direct": true, "least_direct_gap_eV": 0.79, "density_g_per_cm3": 6.23, "volume_Å3_per_atom": 12.55, "magnetic_order": "ferromagnetic", "kind_of_order_is_decided_in_this_method": true, "net_moment_μB_per_formula_unit": 3.0, "dimensions_of_bonding": 3, "is_polar": true, "nearest_neighbours_Å": {"Ti–O": 2.03, "Ce–O": 2.37, "La–O": 2.4}, "neighbours": {"La": "8 O at 2.40 to 2.75 Å [2 more O at 3.25 to 3.28 Å]", "Ce": "8 O at 2.37 to 2.74 Å [2 more O at 3.28 Å]", "Ti": "6 O at 2.03 to 2.10 Å [TiO₆ octahedron]", "O1 and O2": "2 Ti at 2.03 to 2.04 Å (150 to 152° apart), 1 La at 2.40 to 2.54 Å and 1 Ce at 2.37 to 2.52 Å", "O3": "2 Ti at 2.03 and 2.10 Å (151° apart), 1 Ce at 2.42 Å and 2 La at 2.67 and 2.75 Å", "O4": "2 Ti at 2.03 and 2.09 Å (152° apart), 1 La at 2.44 Å and 2 Ce at 2.66 and 2.74 Å"}, "shortest_distances_of_other_pairs_Å": {"Ce–Ti": 3.21, "La–Ti": 3.22, "La–Ce": 3.9, "Ti–Ti": 3.93}, "lowest_mixture_of_other_formulas": [{"formula": "CeTiO3", "space_group": "Pnma", "share_of_atoms": 0.5, "formation_energy_eV_per_atom": -3.563, "structure_is_from": "OQMD"}, {"formula": "LaTiO3", "space_group": "Pnma", "share_of_atoms": 0.5, "formation_energy_eV_per_atom": -3.576, "structure_is_from": "the Materials Project"}], "energy_above_that_mixture_meV_per_atom": 1}, "notes_on_the_results": {"notes": ["Through its 8 O, La shares faces with 2 Ti, edges with 4 Ce and 4 Ti, and corners with 4 La, 2 Ce and 2 Ti. Through its 8 O, Ce shares faces with 2 Ti, edges with 4 La and 4 Ti, and corners with 2 La, 4 Ce and 2 Ti. Through its 6 O, Ti shares faces with 1 La and 1 Ce, edges with 2 La and 2 Ce, and corners with 1 La, 1 Ce and 6 Ti (Ti–O–Ti 150 to 152°).", "The relaxed crystal is itself among the listed phases, one built by analogy with a form of CaPrTi₂O₆.", "Occupations of the f and d shells' natural orbitals, out of 1 for each spin, with U = 1 eV on Ce and 1.4 eV on Ti: Ce, majority 0.99, 0.04 × 2, 0.03, 0.02 × 2, 0.01 and minority 0.02 × 3, 0.01 × 4; Ti, majority 0.90, 0.24, 0.22, 0.14, 0.12 and minority 0.22, 0.20, 0.11, 0.10, 0.08.", "The band gap is direct, at Γ. Both edges of the gap belong to the majority spin."]}, "run_times": {"relaxation_and_ground_state": ["The learned potential PET-MAD, first guess at the structure, which DFT may not use (20 atoms): 14 s on 4 vCPUs (AMD EPYC).", "r²SCAN+U single point, 8 runs (20 atoms): from 41 s (24 k-points, spin-polarised, light settings) to 4.7 min (72 k-points, spin-polarised, light settings) on 4 vCPUs (Intel Xeon), summing to 20 min.", "r²SCAN+U single point, 25 runs (spin-polarised): from 55 s (20 atoms, 72 k-points, light settings) to 7.1 min (20 atoms, 160 k-points) on 16 vCPUs, summing to 51 min.", "r²SCAN+U search for the lowest filling of the orbitals, 2 runs (20 atoms, 18 k-points, spin-polarised, light settings): 62 s to 4.8 min each on 4 vCPUs (Intel Xeon).", "r²SCAN+U relaxation, 4 runs (spin-polarised): from 7.3 min (40 atoms, 80 k-points, 7 steps) to 23 min (20 atoms, 160 k-points, 7 steps) on 16 vCPUs, summing to 52 min.", "r²SCAN+U single point with band energies, 2 runs (20 atoms, 160 k-points, spin-polarised): 1.7 min (bands at 4 k-points) and 2.8 min (bands at 116 k-points) on 16 vCPUs (Intel Xeon).", "Together these used 30 vCPU-hours."]}}